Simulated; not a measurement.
{"material": "amorphous SiO₂/largely crystalline HfO₂ with an oxide layer of 50% Sr and 50% V", "family": "dipole layers between amorphous silica and largely crystalline hafnia", "design": {"dopant": "V", "codopant": "Sr", "share": 50}, "added_cations_1e14_per_cm2": {"Sr": 3.63, "V": 3.63}, "method": "Learned potentials made this structure. NEP89 quenched the two films, and PET-MAD relaxed them, and then, with every mass set to 25 u, melted the middle of the stack at 5000 K, held it at 3200 K for 4.5 ps, cooled it to 1400 K in 9 ps and then to 100 K, and relaxed it. r²SCAN at 500 eV (PAW, Γ point, dipole correction) then relaxed it for up to 12 steps, towards 0.12 eV/Å. Atoms tagged 0 stayed where the potentials put them, and those tagged 2 moved as one body. The undoped stacks' and crystalline oxides' values were calculated beforehand in the DFT code, with the same PAW files. A threshold shift is the vacuum step of a blank, which is the same stack with a layer of HfO₂, less this stack's.", "check_against_measurements": "This method missed its check: for six elements, differences between mean shifts were 0.32 V off, where 0.25 was allowed and predicting no change gives 0.44. That supports a large change's direction, and not its size. The other quantities are unchecked. Measured with Sr alone, in other stacks: the most negative of five caps of unknown dose (Kirsch et al., Applied Physics Letters, 2008), whose shifts were 0.25 to 0.6 V in size (Sivasubramani et al., VLSI Symposium 2007). No measured shift was compared for V.", "limits": "There is no silicon channel, gate metal or fixed charge, and the layer was put at the interface by hand. The potentials have no explicit long-range electrostatics. PET-MAD's energies favour large dipoles more than r²SCAN's do, so it probably exaggerates differences between layers. The slab's free faces can set its gap. The melt's height is fixed by an assumed volume for each oxide, which the added thickness mostly repeats.", "note": "This is one small glass. Its step scatters from glass to glass by 0.6 to 1.2 V, depending on the layer, so only the mean of many is a prediction. A state's shares are as the DFT code divides it among the atoms, and another division would give other shares.", "zero_of_the_shifts": "The blank only adds HfO₂ to HfO₂, which should shift nothing, yet its vacuum step lies 0.26 ± 0.05 V from that of the stack with no layer, for an unknown cause. So the zero of these shifts is unsure by about that much, and those from the blank were mostly more negative than the measured ones.", "threshold_shift_of_all_cells_V": {"mean": -0.648, "standard_error": 0.08, "cells": 126, "mean_from_the_stack_with_no_layer": -0.387}, "r2SCAN": {"vacuum_step_hafnia_less_silica_eV": -2.634, "slab_gap_eV": 1.738, "highest_filled_state_shares": {"Si": 0.04, "O": 0.95, "Hf": 0.0, "Sr": 0.01, "V": 0.0}, "lowest_empty_state_shares": {"Si": 0.0, "O": 0.27, "Hf": 0.05, "Sr": 0.0, "V": 0.67}, "threshold_shift_V": 1.106, "largest_force_left_eV_per_angstrom": 0.095, "dopants": {"Sr": {"effective_coordination_number": 5.32, "oxygen_bond_angstrom": 2.603, "share_of_its_oxygens_on_Si": 0.29, "share_of_its_oxygens_on_Hf": 0.52}, "V": {"effective_coordination_number": 3.64, "oxygen_bond_angstrom": 1.698, "share_of_its_oxygens_on_Si": 0.13, "share_of_its_oxygens_on_Hf": 0.47}}, "Si_O_Si_bridges": 45, "oxygens_on_one_Si": 6, "O_O_bonds": 0}, "structure_from_the_learned_potentials": {"cell_angstrom": [10.5, 10.5, 30.0], "elements": "Si O O O O O O O O O Si O Si O O Si Si Si O O O O Si O O O O O Si O O Si O O O Si Si O O O O O O O O Si O Si O O Si Si Si O Si Si Si Si O O Si O O Si O O O Si O O Si O O O Hf Hf Hf O O Hf Hf O O O O Hf O O O Hf O O Hf O O O Hf O O Hf Hf Hf O Hf O O O O Hf O Hf O O O Hf Hf O O O O Hf O Hf O Hf O O O O Hf O O O O O O O Hf O O O O Hf Hf Sr O V O O V O O V V Sr O O O O O O O Sr O O Sr", "tags": "1011111110001011000010010010010011111100010010001011111110001100110001112112111111112222111212121212212112212222211121222121221212221121112112221111111111111111111111", "positions_angstrom": [[6.704, 4.142, 11.504], [1.604, 3.578, 8.83], [9.092, 1.708, 9.615], [0.166, 3.247, 11.022], [7.178, 5.505, 12.237], [8.0, 9.843, 10.186], [6.847, 0.179, 12.579], [6.064, 4.594, 10.088], [5.363, 9.545, 10.724], [5.848, 6.997, 9.193], [1.526, 3.075, 7.297], [8.261, 9.441, 5.566], [9.325, 2.351, 11.067], [1.726, 1.472, 7.232], [9.184, 7.044, 12.67], [9.596, 8.167, 13.741], [8.939, 3.014, 6.212], [4.393, 4.19, 7.239], [9.164, 0.213, 7.689], [5.529, 4.785, 6.181], [4.696, 1.557, 10.427], [5.599, 0.946, 6.395], [9.341, 0.075, 6.072], [2.464, 9.484, 17.181], [7.541, 5.536, 7.75], [2.897, 3.779, 6.634], [3.978, 1.608, 13.027], [0.413, 10.182, 5.81], [8.28, 0.438, 9.01], [2.298, 7.231, 12.621], [4.138, 5.215, 8.472], [7.196, 8.347, 6.198], [1.518, 5.419, 10.751], [7.022, 8.125, 11.923], [0.408, 9.923, 10.517], [0.262, 0.013, 12.027], [1.675, 9.326, 9.673], [3.761, 4.255, 18.627], [1.435, 9.415, 8.05], [3.192, 10.084, 6.162], [8.231, 4.339, 5.509], [9.6, 1.131, 12.103], [5.116, 2.912, 7.935], [6.744, 0.899, 8.724], [8.285, 6.711, 10.062], [7.1, 5.345, 6.191], [7.702, 2.66, 7.236], [7.386, 6.855, 8.694], [2.841, 10.294, 10.24], [7.171, 6.848, 5.511], [1.548, 3.855, 10.436], [4.974, 5.756, 9.723], [4.227, 2.483, 11.66], [7.994, 3.184, 11.452], [4.401, 0.03, 9.938], [7.923, 6.835, 11.669], [6.844, 9.653, 11.387], [1.708, 10.411, 6.793], [7.702, 8.119, 7.728], [9.097, 1.572, 5.42], [2.61, 1.13, 13.767], [5.433, 3.432, 12.228], [4.488, 10.1, 8.39], [6.295, 1.896, 7.533], [2.019, 7.798, 10.0], [1.597, 0.722, 12.597], [5.653, 8.899, 6.216], [4.717, 10.113, 6.781], [10.487, 3.394, 6.723], [2.864, 3.236, 11.207], [2.441, 6.705, 11.151], [4.001, 6.211, 10.896], [4.671, 5.91, 24.579], [1.014, 5.875, 20.928], [4.92, 5.877, 19.046], [6.109, 9.413, 23.053], [0.034, 2.418, 18.966], [3.718, 2.367, 20.36], [0.614, 7.628, 19.092], [7.37, 0.563, 20.327], [2.163, 7.483, 20.468], [3.389, 1.774, 17.418], [6.75, 2.442, 20.956], [6.264, 9.4, 20.942], [2.229, 5.912, 24.528], [0.859, 2.412, 23.047], [9.921, 9.412, 24.579], [4.995, 0.663, 22.761], [6.336, 1.03, 18.761], [5.07, 2.497, 18.3], [5.667, 2.995, 16.528], [10.244, 7.662, 22.765], [1.829, 0.983, 16.482], [4.996, 7.661, 22.766], [1.216, 0.613, 18.883], [10.245, 4.163, 22.763], [10.294, 9.579, 19.187], [2.229, 2.412, 24.521], [3.536, 5.884, 20.611], [8.775, 4.16, 24.156], [6.112, 2.412, 23.058], [7.499, 4.276, 20.431], [9.921, 5.911, 24.579], [7.292, 7.695, 20.387], [1.316, 9.406, 20.876], [4.995, 4.161, 22.765], [2.27, 0.66, 22.566], [6.194, 5.906, 20.907], [0.86, 5.913, 23.053], [2.229, 9.416, 24.526], [3.523, 4.16, 24.153], [7.48, 2.415, 24.535], [7.523, 4.157, 22.572], [6.298, 4.277, 18.856], [2.595, 4.079, 20.368], [10.255, 5.716, 19.169], [7.522, 0.667, 22.572], [1.129, 2.413, 20.858], [7.522, 7.662, 22.571], [4.67, 9.411, 24.577], [3.523, 0.66, 24.151], [9.047, 3.82, 19.196], [6.109, 5.911, 23.055], [6.398, 7.304, 18.64], [3.524, 7.66, 24.154], [7.48, 9.415, 24.526], [9.233, 0.974, 19.612], [2.273, 4.163, 22.567], [8.709, 9.104, 20.245], [8.774, 7.661, 24.155], [9.923, 2.41, 24.576], [10.244, 0.661, 22.761], [3.541, 7.646, 18.921], [1.728, 5.666, 15.836], [4.67, 2.409, 24.58], [1.13, 4.22, 18.975], [0.345, 2.262, 17.078], [2.489, 0.801, 20.492], [7.48, 5.913, 24.528], [9.817, 4.662, 14.872], [4.679, 6.156, 16.946], [2.272, 7.661, 22.571], [0.86, 9.412, 23.051], [8.775, 0.661, 24.156], [7.887, 3.997, 16.44], [5.239, 9.189, 17.233], [5.874, 7.322, 16.458], [0.032, 7.454, 14.876], [3.858, 10.204, 19.529], [3.833, 9.205, 18.134], [8.675, 6.114, 20.31], [5.273, 7.976, 15.045], [9.134, 10.156, 15.868], [0.071, 5.849, 15.683], [5.858, 0.151, 14.639], [0.206, 0.053, 15.457], [2.114, 2.25, 14.848], [7.201, 6.439, 16.072], [9.339, 9.449, 17.462], [3.016, 10.448, 14.802], [10.48, 9.273, 13.004], [9.749, 5.809, 17.254], [3.462, 4.011, 15.974], [8.098, 0.938, 15.882], [8.483, 8.988, 14.656], [2.599, 7.993, 14.715]]}, "structure_after_r2SCAN": {"cell_angstrom": [10.5, 10.5, 30.0], "elements": "Si O O O O O O O O O Si O Si O O Si Si Si O O O O Si O O O O O Si O O Si O O O Si Si O O O O O O O O Si O Si O O Si Si Si O Si Si Si Si O O Si O O Si O O O Si O O Si O O O Hf Hf Hf O O Hf Hf O O O O Hf O O O Hf O O Hf O O O Hf O O Hf Hf Hf O Hf O O O O Hf O Hf O O O Hf Hf O O O O Hf O Hf O Hf O O O O Hf O O O O O O O Hf O O O O Hf Hf Sr O V O O V O O V V Sr O O O O O O O Sr O O Sr", "tags": "1011111110001011000010010010010011111100010010001011111110001100110001112112111111112222111212121212212112212222211121222121221212221121112112221111111111111111111111", "positions_angstrom": [[6.675, 4.094, 11.479], [1.604, 3.578, 8.83], [9.081, 1.709, 9.63], [0.169, 3.222, 11.042], [7.063, 5.494, 12.189], [8.024, 9.842, 10.193], [6.876, 0.127, 12.626], [6.047, 4.54, 10.058], [5.417, 9.492, 10.743], [5.848, 6.997, 9.193], [1.526, 3.075, 7.297], [8.261, 9.441, 5.566], [9.332, 2.323, 11.084], [1.726, 1.472, 7.232], [9.24, 6.744, 12.596], [9.712, 7.855, 13.644], [8.939, 3.014, 6.212], [4.393, 4.19, 7.239], [9.164, 0.213, 7.689], [5.529, 4.785, 6.181], [4.694, 1.487, 10.432], [5.599, 0.946, 6.395], [9.341, 0.075, 6.072], [2.555, 9.011, 17.02], [7.541, 5.536, 7.75], [2.897, 3.779, 6.634], [3.937, 1.556, 13.016], [0.413, 10.182, 5.81], [8.28, 0.438, 9.01], [2.282, 7.258, 12.548], [4.138, 5.215, 8.472], [7.196, 8.347, 6.198], [1.524, 5.377, 10.778], [7.166, 8.114, 11.963], [0.405, 9.862, 10.464], [0.214, -0.116, 11.985], [1.69, 9.269, 9.651], [3.871, 3.758, 18.423], [1.435, 9.415, 8.05], [3.192, 10.084, 6.162], [8.231, 4.339, 5.509], [9.637, 1.088, 12.102], [5.116, 2.912, 7.935], [6.744, 0.899, 8.724], [8.29, 6.669, 10.044], [7.1, 5.345, 6.191], [7.702, 2.66, 7.236], [7.386, 6.855, 8.694], [2.877, 10.173, 10.278], [7.171, 6.848, 5.511], [1.543, 3.822, 10.433], [4.986, 5.739, 9.711], [4.207, 2.418, 11.644], [7.997, 3.164, 11.499], [4.425, -0.048, 9.95], [7.929, 6.756, 11.64], [6.901, 9.627, 11.408], [1.708, 10.411, 6.793], [7.702, 8.119, 7.728], [9.097, 1.572, 5.42], [2.653, 0.857, 13.717], [5.409, 3.374, 12.216], [4.488, 10.1, 8.39], [6.295, 1.896, 7.533], [2.019, 7.724, 9.92], [1.594, 0.443, 12.608], [5.653, 8.899, 6.216], [4.717, 10.113, 6.781], [10.487, 3.394, 6.723], [2.851, 3.177, 11.198], [2.446, 6.676, 11.099], [4.012, 6.179, 10.896], [4.797, 5.405, 24.395], [1.134, 5.379, 20.74], [5.018, 5.374, 18.832], [6.236, 8.908, 22.868], [0.112, 1.929, 18.855], [3.828, 1.876, 20.189], [0.731, 7.144, 18.923], [7.471, 0.055, 20.155], [2.282, 6.986, 20.275], [3.528, 1.273, 17.303], [6.855, 1.943, 20.774], [6.37, 8.885, 20.759], [2.356, 5.407, 24.343], [0.986, 1.907, 22.863], [10.048, 8.906, 24.394], [5.121, 0.158, 22.577], [6.464, 0.522, 18.579], [5.231, 2.012, 18.091], [5.857, 2.383, 16.298], [10.37, 7.157, 22.58], [1.921, 0.543, 16.414], [5.122, 7.156, 22.581], [1.334, 0.14, 18.711], [10.372, 3.658, 22.579], [10.416, 9.09, 19.068], [2.356, 1.907, 24.336], [3.65, 5.387, 20.421], [8.902, 3.655, 23.972], [6.239, 1.906, 22.873], [7.596, 3.788, 20.231], [10.048, 5.406, 24.394], [7.409, 7.192, 20.189], [1.41, 8.911, 20.714], [5.122, 3.655, 22.58], [2.397, 0.154, 22.381], [6.301, 5.421, 20.712], [0.987, 5.407, 22.868], [2.356, 8.91, 24.341], [3.65, 3.654, 23.969], [7.607, 1.909, 24.35], [7.65, 3.652, 22.388], [6.393, 3.774, 18.676], [2.711, 3.587, 20.177], [10.378, 5.224, 18.958], [7.649, 0.162, 22.388], [1.249, 1.921, 20.702], [7.648, 7.156, 22.387], [4.797, 8.906, 24.392], [3.65, 0.155, 23.966], [9.148, 3.336, 19.015], [6.236, 5.405, 22.87], [6.547, 6.81, 18.408], [3.651, 7.155, 23.97], [7.606, 8.91, 24.341], [9.355, 0.475, 19.526], [2.4, 3.658, 22.382], [8.823, 8.594, 20.097], [8.901, 7.156, 23.97], [10.05, 1.905, 24.392], [10.37, 0.156, 22.576], [3.644, 7.124, 18.708], [1.968, 5.273, 15.537], [4.797, 1.904, 24.395], [1.236, 3.715, 18.806], [0.33, 1.757, 16.963], [2.619, 0.31, 20.316], [7.607, 5.408, 24.343], [10.068, 4.294, 14.588], [4.827, 5.654, 16.752], [2.399, 7.156, 22.386], [0.986, 8.907, 22.867], [8.902, 0.156, 23.971], [8.277, 3.241, 16.11], [5.305, 8.765, 17.076], [6.144, 6.729, 16.323], [0.232, 7.12, 14.7], [3.953, 9.643, 19.433], [3.929, 8.716, 17.973], [8.779, 5.622, 20.087], [5.613, 7.502, 14.949], [9.272, 9.726, 15.803], [0.305, 5.469, 15.426], [5.968, -0.094, 14.719], [0.36, -0.466, 15.379], [2.102, 1.886, 14.86], [7.364, 5.721, 15.908], [9.404, 8.993, 17.38], [3.175, 10.159, 14.686], [10.279, 9.118, 12.863], [10.022, 5.327, 17.021], [3.713, 3.586, 15.657], [8.272, 0.555, 15.79], [8.587, 8.529, 14.684], [2.902, 7.652, 14.656]]}, "run_times": ["melt and quench of 2 cells with the learned potential PET-MAD, 64 runs (166 atoms): 2,007 to 5,670 s each on 4 vCPUs (AMD EPYC, Intel Xeon).", "r²SCAN relaxation, 128 runs (166 atoms): 115 to 1,144 s each on 16 vCPUs (AMD EPYC, Intel Xeon).", "HSE06 single point, 4 runs (166 atoms): 723 to 1,045 s each on 16 vCPUs (AMD EPYC, Intel Xeon)."]}